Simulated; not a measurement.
{"material": "amorphous Al₅₁Hf₄₉ oxide", "family": "amorphous high-κ oxides", "design": {"base": "Hf", "second": "Al", "second_percent": 51, "third": null, "third_percent": 0, "fourth": null, "fourth_percent": 0, "nitrogen": 0}, "nominal_atomic_percent": {"Al": 18.58, "Hf": 17.85, "O": 63.57}, "method": "One cell of this glass, which learned potentials quenched from the melt and DFT then relaxed. One cell's values scatter about the glass's. Springs kept the hot anions from pairing. So fast a quench leaves more disorder than a real glass has, and the composition may really crystallise or unmix. VASP then calculated the cells in r²SCAN+rVV10 at one k-point, without spin. A cell counts as relaxed if no force is over 0.15 eV/Å. A learned potential proposes how the ions follow a strain or a field, and directions in which it slides are pinned. That can leave one cell's modulus a fifth too high. The moduli are Voigt's averages, an upper bound. Neighbours are counted within 1.32 times the cation's usual distance to its three nearest anions, and their means are over the cations. The mean bond length averages each kind of bond's median. The formation energy is from the elements' crystals and molecules, whose runs had their own cutoff and k-meshes, with no correction. The electrons' responses are plain r²SCAN's. The spectrum is of independent electrons on a finer mesh, with the empty bands raised by HSE06's shift. Tauc's line is fitted where α is 30,000 to 200,000 per cm, and no gap is given where it ends well below the cells' lowest transitions. The index is at 633 nm, from ε∞ in a finite field, with that spectrum's dispersion.", "check_against_measurements": {"summary": "Against measurements on dense films and bulk glasses of oxides and oxynitrides, this method's mean error, and its root-mean-square error in a change, were: density 1% low and 5% (45 cases); Young's modulus 18% low and 21% (29 cases); index 1% high and 3% (34 cases); dielectric constant κ 3% low and 37% (76 cases); Tauc gap 13% low and 23% (31 cases, and 1 with no value). Over amorphous materials of all sorts, they were 1% high and 2% for 50 bond lengths, and 1% high and 13% for 53 coordination numbers. No formation energy or thermal conductivity was compared.", "properties": {"density": {"bar": "met", "least_change_taken_as_resolved": "12%"}, "Young's modulus": {"bar": "missed, with an error in a change of 21% (23% among films), against a bar of 11% and 64% for predicting no change", "least_change_taken_as_resolved": "26%"}, "refractive index": {"bar": "missed, with an error in a change of 4.1% among films, against a bar of 3.5% and 19% for predicting no change", "least_change_taken_as_resolved": "7%"}, "dielectric constant κ": {"bar": "missed, with an error in a change of 37% (45% among films), against a bar of 15% and 90% for predicting no change", "least_change_taken_as_resolved": "57%"}, "Tauc gap": {"bar": "missed, with an error in a change of 23%, against a bar of 9% and 39% for predicting no change", "least_change_taken_as_resolved": "26%"}, "mean bond length": {"bar": "missed, with an error in a change of 2.7% among films, against a bar of 2% and 22% for predicting no change", "least_change_taken_as_resolved": "4%"}, "mean coordination number": {"bar": "missed, with an error in a change of 13% (15% among films), against a bar of 10% and 69% for predicting no change", "least_change_taken_as_resolved": "17%"}}}, "atoms_in_the_cell": {"Al": 18, "Hf": 18, "O": 63}, "density_g_per_cm3": 6.677, "youngs_modulus_gpa": 146.803, "mean_coordination": 5.361, "mean_bond_length_angstrom": 1.967, "formation_energy_ev_per_atom": -3.49, "static_dielectric_constant": 13.306, "refractive_index": 1.897, "tauc_gap_ev": 5.794, "bulk_modulus_gpa": 135.322, "shear_modulus_gpa": 55.641, "electronic_dielectric_constant": 3.517, "hse06_gap_between_levels_at_gamma_ev": 5.639, "failures": [], "structure_from_the_learned_potential": {"cubic_cell_side_angstrom": 10.554, "positions_angstrom": {"Al": [[7.665, 9.551, 5.332], [10.269, 0.89, 6.289], [1.678, 2.795, 4.88], [5.992, 4.711, 10.325], [3.322, 5.852, 1.158], [0.18, 8.448, 5.358], [6.24, 4.045, 5.018], [6.093, 5.96, 2.337], [3.286, 3.983, 9.267], [0.758, 0.526, 3.634], [2.156, 5.109, 6.808], [5.169, 5.761, 7.429], [8.275, 7.358, 1.833], [7.824, 6.479, 8.579], [4.435, 2.213, 4.811], [10.149, 10.079, 1.468], [3.107, 7.887, 6.205], [3.315, 5.201, 3.864]], "Hf": [[3.712, 9.624, 0.328], [8.93, 4.316, 0.773], [5.432, 9.212, 7.875], [9.836, 4.244, 6.791], [0.522, 5.934, 9.834], [1.023, 9.183, 8.364], [8.82, 2.305, 3.799], [3.238, 2.311, 1.856], [6.147, 1.781, 9.771], [3.063, 0.953, 7.636], [5.386, 8.369, 3.787], [8.379, 9.704, 9.646], [0.666, 1.821, 9.645], [2.417, 8.236, 2.881], [8.011, 6.381, 5.134], [7.414, 1.717, 6.889], [0.256, 5.635, 3.275], [6.096, 0.556, 2.272]], "O": [[6.765, 9.963, 3.772], [10.26, 3.516, 9.982], [3.525, 4.219, 2.103], [2.053, 1.705, 3.41], [1.703, 4.297, 3.974], [2.326, 10.344, 9.546], [3.661, 4.844, 7.767], [7.181, 3.424, 0.217], [0.811, 7.601, 3.97], [5.112, 8.994, 9.812], [3.055, 1.825, 5.808], [4.731, 3.455, 10.041], [9.756, 0.689, 2.746], [1.33, 8.06, 6.694], [4.41, 3.969, 4.614], [4.586, 1.539, 3.241], [0.814, 7.831, 9.746], [2.218, 6.223, 2.594], [7.178, 2.089, 2.83], [10.102, 0.253, 10.41], [2.401, 2.573, 8.749], [8.645, 0.575, 5.476], [7.344, 8.202, 8.672], [8.556, 5.876, 7.095], [8.156, 3.392, 5.481], [8.997, 6.758, 3.294], [10.471, 5.727, 1.24], [3.471, 8.603, 4.606], [1.2, 9.78, 2.28], [4.602, 6.486, 3.345], [9.678, 9.478, 8.117], [6.517, 10.245, 6.536], [4.591, 7.428, 7.222], [6.896, 5.101, 3.718], [3.398, 9.54, 7.166], [6.234, 5.372, 6.14], [4.559, 1.055, 0.721], [7.586, 5.812, 1.165], [0.981, 0.679, 7.607], [3.037, 7.79, 0.937], [4.362, 9.508, 2.332], [2.452, 5.19, 10.268], [9.501, 2.238, 7.368], [6.63, 7.912, 5.281], [7.539, 0.621, 8.675], [9.942, 5.324, 5.117], [9.042, 5.821, 9.652], [6.653, 2.937, 8.205], [6.236, 5.696, 8.871], [5.09, 5.755, 0.862], [9.005, 8.313, 5.496], [4.873, 0.76, 8.434], [0.106, 1.983, 4.873], [7.095, 0.318, 0.521], [0.582, 10.15, 5.147], [2.847, 6.143, 5.566], [1.676, 1.963, 0.721], [0.753, 5.463, 7.876], [9.553, 3.784, 2.656], [9.019, 8.749, 1.027], [5.965, 2.295, 5.568], [6.616, 7.702, 2.346], [1.263, 3.662, 6.387]]}}, "structure_relaxed_by_dft": {"cubic_cell_side_angstrom": 10.539, "positions_angstrom": {"Al": [[7.652, 9.523, 5.324], [10.244, 0.871, 6.293], [1.669, 2.793, 4.884], [6.002, 4.707, 10.317], [3.32, 5.857, 1.162], [0.179, 8.423, 5.348], [6.232, 4.034, 5.008], [6.074, 5.951, 2.332], [3.281, 3.982, 9.264], [0.758, 0.528, 3.633], [2.145, 5.108, 6.796], [5.158, 5.746, 7.421], [8.264, 7.333, 1.817], [7.814, 6.469, 8.568], [4.42, 2.211, 4.798], [10.131, 10.063, 1.465], [3.103, 7.876, 6.203], [3.303, 5.194, 3.863]], "Hf": [[3.697, 9.624, 0.333], [8.924, 4.299, 0.765], [5.439, 9.191, 7.874], [9.817, 4.233, 6.79], [0.528, 5.937, 9.822], [1.047, 9.177, 8.333], [8.811, 2.306, 3.797], [3.24, 2.317, 1.851], [6.145, 1.779, 9.757], [3.068, 0.958, 7.626], [5.379, 8.358, 3.79], [8.382, 9.7, 9.627], [0.675, 1.814, 9.617], [2.422, 8.22, 2.878], [8.001, 6.361, 5.127], [7.389, 1.704, 6.876], [0.25, 5.626, 3.263], [6.092, 0.55, 2.269]], "O": [[6.766, 9.939, 3.761], [10.261, 3.519, 9.958], [3.521, 4.219, 2.105], [2.052, 1.71, 3.406], [1.692, 4.294, 3.981], [2.319, 10.355, 9.531], [3.648, 4.84, 7.762], [7.178, 3.402, 0.209], [0.813, 7.586, 3.961], [5.106, 8.992, 9.811], [3.045, 1.83, 5.8], [4.726, 3.449, 10.04], [9.739, 0.687, 2.743], [1.322, 8.025, 6.678], [4.401, 3.966, 4.611], [4.584, 1.542, 3.226], [0.831, 7.838, 9.728], [2.204, 6.212, 2.584], [7.165, 2.092, 2.83], [10.082, 0.263, 10.396], [2.408, 2.57, 8.74], [8.625, 0.562, 5.47], [7.341, 8.194, 8.647], [8.549, 5.873, 7.087], [8.135, 3.387, 5.473], [8.978, 6.741, 3.284], [10.441, 5.733, 1.236], [3.47, 8.596, 4.612], [1.203, 9.769, 2.274], [4.578, 6.486, 3.326], [9.678, 9.502, 8.083], [6.491, 10.228, 6.509], [4.579, 7.414, 7.222], [6.872, 5.094, 3.706], [3.358, 9.511, 7.187], [6.228, 5.361, 6.133], [4.565, 1.051, 0.713], [7.569, 5.792, 1.146], [0.984, 0.691, 7.597], [3.048, 7.776, 0.936], [4.357, 9.497, 2.335], [2.443, 5.186, 10.262], [9.474, 2.224, 7.358], [6.611, 7.898, 5.293], [7.499, 0.6, 8.651], [9.918, 5.297, 5.105], [9.033, 5.805, 9.633], [6.629, 2.938, 8.185], [6.23, 5.689, 8.858], [5.081, 5.745, 0.856], [8.99, 8.294, 5.48], [4.873, 0.752, 8.411], [0.103, 1.971, 4.875], [7.111, 0.333, 0.523], [0.574, 10.127, 5.142], [2.848, 6.135, 5.554], [1.679, 1.955, 0.72], [0.752, 5.471, 7.866], [9.551, 3.77, 2.646], [9.009, 8.729, 1.017], [5.952, 2.286, 5.551], [6.611, 7.684, 2.348], [1.251, 3.654, 6.394]]}}, "run_times": ["melt and quench on the learned potential PET-MAD-S 1.6 (with VASP's single points, to correct its pressure), 4 runs (96 to 99 atoms): 5,983 to 6,423 s each on 4 vCPUs (AMD EPYC).", "r²SCAN+rVV10 relaxation in VASP, 6 runs (96 to 99 atoms): 186 to 414 s each on 16 vCPUs (AMD EPYC, Intel Xeon).", "r²SCAN response to a field in VASP, 4 runs (96 to 99 atoms): 713 to 1,411 s each on 16 vCPUs (AMD EPYC, Intel Xeon).", "r²SCAN+rVV10 force constants in VASP, 4 runs (96 to 99 atoms): 509 to 709 s each on 16 vCPUs (AMD EPYC, Intel Xeon).", "r²SCAN+rVV10 elastic constants in VASP, 6 runs (96 to 99 atoms): 682 to 1,381 s each on 16 vCPUs (AMD EPYC, Intel Xeon).", "HSE06 levels in VASP, 4 runs (96 to 99 atoms): 112 to 274 s each on 16 vCPUs (AMD EPYC, Intel Xeon).", "r²SCAN optical spectrum in VASP, 4 runs (96 to 99 atoms): 355 to 711 s each on 16 vCPUs (AMD EPYC, Intel Xeon).", "melt and quench on the learned potential PET-MAD-S 1.6, 2 runs (96 atoms): 3,528 to 3,591 s each on 4 vCPUs (Intel Xeon)."]}